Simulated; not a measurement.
{"formula": "La14ScIn", "space_group": "P4/mmm", "property": "Bader charges", "method": {"name": "r²SCAN, with Bader's analysis of the density", "program": "our DFT code", "known_error": "In our tests on over 100 crystals, our DFT code's and VASP's mean charges of an element differed by 0.01 e in the median, and by about 0.3 e at most, in perchlorates, where our DFT code's match a calculation with all the electrons."}, "notes": ["Sites are numbered by element in the order of the structure's list, and are given only where an element's atoms differ by 0.05 e or more.", "A Bader charge is not an oxidation state: in a salt it's usually smaller, and in an alloy it also counts how the atoms share the space.", "Our own script averages the atoms' charges, and gives any maximum of the density on a bond between two like atoms of a non-metal or metalloid to those atoms.", "Electrons between the atoms, as in an electride, count as an atom's unless the density has a maximum there."], "values": {"mean_charges_e": {"La": 0.1, "Sc": 0.16, "In": -1.62}, "charges_of_unlike_sites_e": {"La1": -0.15, "La2": -0.01, "La3": 0.11, "La4": 0.02, "La5": 0.17}, "mean_basin_volumes_Å3": {"La": 35.1, "Sc": 27.3, "In": 41.3}}, "structure": {"cell": {"a": 7.304, "c": 10.496}, "sites": [["La", "1a", 0, 0, 0], ["La", "1c", 0.5, 0.5, 0], ["La", "2e", 0, 0.5, 0.5], ["La", "2f", 0, 0.5, 0], ["La", "8r", 0.2506, 0.2506, 0.2579], ["Sc", "1b", 0, 0, 0.5], ["In", "1d", 0.5, 0.5, 0.5]], "relaxed_in": "r²SCAN", "starting_structure": "a calculated one from the Alexandria database"}, "ground_state": {"method": "r²SCAN", "program": "our DFT code", "energy_above_hull_meV_per_atom": 30, "magnetic_order": "none"}, "run_times": {"this_property": ["Our DFT code, r²SCAN single point with Bader charges (16 atoms, 392 k-points): 28 s on 16 vCPUs (AMD EPYC)."]}}